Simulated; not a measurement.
{"formula": "TiMoN2", "space_group": "P4/mmm", "property": "lattice thermal conductivity", "of": {"temperature_K": 300}, "method": {"name": "harmonic phonons by finite displacements in r²SCAN", "program": "Our DFT code for the forces and phonopy 4.13 for the interpolation, with our own scripts for the force constants and sums", "known_error": "In our tests of r²SCAN, 11 of 136 crystals with a measured structure had an imaginary mode, and in 7 crystals whose lowest mode was at 20i to 73i cm⁻¹, VASP's lay within 9 cm⁻¹ of it."}, "notes": ["The electrons are smeared by 0.15 eV, which weakens any anomaly that comes from the Fermi surface.", "The k-points can move a metal's low modes far: in our tests a denser mesh raised one by half in one metal, and made a large imaginary one real in another.", "The spectrum is that of this magnetic state, and weak moments that the real metal lacks could hide an instability."], "caution": "Some of these results are doubtful; see the notes after them.", "structure": {"cell": {"a": 3.03, "c": 4.3}, "sites": [["Ti", "1a", 0, 0, 0], ["Mo", "1d", 0.5, 0.5, 0.5], ["N", "1b", 0, 0, 0.5], ["N", "1c", 0.5, 0.5, 0]], "relaxed_in": "r²SCAN", "starting_structure": "an ordered model of a disordered alloy, made by putting other elements into a structure from the Materials Project or the Crystallography Open Database and relaxing it with the learned potential PET-OMat"}, "values": {"conductivity_W_per_m_K": null}, "ground_state": {"method": "r²SCAN", "program": "our DFT code", "energy_above_hull_meV_per_atom": 195, "magnetic_order": "antiferromagnetic"}, "notes_on_the_results": {"notes": ["No conductivity was calculated, since the Boltzmann equation needs every phonon to be real.", "The imaginary modes weren't calculated again with more k-points, although too few can make one where the bands are steep.", "There are imaginary modes at 5 of the 8 wavevectors that were calculated. The lowest calculated mode is 272i cm⁻¹ at M. It has 80% of its kinetic energy on Mo and 19% on N, and moves the atoms mostly perpendicular to c. N moves furthest. So in r²SCAN the crystal would distort at 0 K, but that functional can invent such a mode in a magnetic metal. In our test it gave a stable ferromagnet (hcp Co) a mode of about 250i cm⁻¹ in two codes, where PBEsol has a real one at 266 cm⁻¹.", "The remaining notes are on the crystal's structure and ground state.", "Only some starts reach its moments, and DFT often gives such a metal moments that the real one lacks, so this one's may not be real."]}, "run_times": {"this_property": ["Our DFT code, r²SCAN single point, 23 runs (spin-polarised): from 10 s (8 atoms, 2,000 k-points) to 3.4 min (16 atoms, 1,000 k-points) on 16 vCPUs, summing to 38 min.", "phonopy, phonon spectrum and thermal properties from given force constants (4 atoms): 2 s on 4 vCPUs (AMD EPYC).", "phonopy, phonon density of states from given force constants (4 atoms): 2 s on 4 vCPUs (AMD EPYC).", "Together these used 10 vCPU-hours."]}}